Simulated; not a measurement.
{"material": "Ag(111) on Ti-ended PbTiO₃(100) (tetragonal perovskite structure)", "family": "metal films on oxides and halides", "design": {"metal": "Ag(111)", "substrate": "PbTiO3(100):Ti"}, "interface": "Ag(111) on Ti-ended PbTiO₃(100) (tetragonal perovskite structure)", "metal_structure": "fcc", "model": "A clean film on a clean face, at 0 K. It is strained to a common cell with at least six of its atoms to a layer, and never to a smaller one or a multiple of that, even where the two lattices match, so it usually meets the face at many different sites. The work of adhesion is the work to part them, or twice the metal's surface energy if that is less. The contact angle follows from it by the Young–Dupré equation.", "method": "r²SCAN+rVV10 with PAW at 450 eV, in the DFT code. The learned potential PET-MAD searched for the face's reconstruction and the film's placing, and DFT relaxed the lowest that it found, with the ceramic's lower half held and the film's outer layers rigid. There is no dipole correction. Each material's crystal and surface energy, and an insulator's band edges, were calculated once beforehand, and aren't among this design's timed runs.", "check_against_measurements": {"summary": "The work of adhesion was compared with published wetting, mostly read at second hand (Harding 1970, Ogino 1973, Li 1992, Gladkikh 2015, and others). Nearly all is of liquid drops, whose works were divided by 0.78, the median ratio of the liquids' measured tensions to the calculated surface energies. On 46 pairs, changes were 0.73 J/m² off, against 0.84 for predicting none, but changes of substrate alone were no better than predicting none, and Fe, Co and Ni on silica came out about 1 J/m² too low. So the least change is supported only for a change of metal. A single contact angle, fitted to all pairs, does better, at 0.60. Pairs that reacted in the laboratory were left out, though some are allowed here, such as Ti on MgO. The angle was not scored, and the height and the barrier are unchecked. Three pairs that were found later, on Y₂O₃ and BaTiO₃, were missed by 0.4 to 0.6 J/m², and leave those figures nearly as they are. Only 16 of the listed crystals were compared, so the rest are unchecked, as are films of Sb, Bi and compounds.", "properties": {"work of adhesion": {"bar": "missed, with an error in a change of 0.73 J/m² where at most 0.45 was allowed, and 73% of signs right where 80% were needed", "least_change_taken_as_resolved": "0.8 J/m²"}}, "failed": {"a work of adhesion's change between two substrates": "an error in a change of 0.68 J/m², against a bar of 0.45 and 0.60 for predicting no change"}}, "warnings": ["This face's ending names its highest atoms, or an ionic crystal's highest cation, which needn't make up its whole outer plane.", "A barrier below about 1 eV may be no barrier at all, since r²SCAN's Fermi level stops near its own conduction edge, which lies up to 0.8 eV below HSE06's.", "There is no Hubbard U, and no spin unless the metal is a magnet, so electrons that pass to the oxide's cations are poorly described.", "There is no spin–orbit coupling, which weakens the bonds of metallic bismuth, and lowers the conduction edge of a compound of lead or bismuth."], "work_of_adhesion_J_per_m2": 0.81, "work_to_part_J_per_m2": 0.81, "work_to_part_before_sides_relax_J_per_m2": 0.86, "work_to_part_by_PET_MAD_J_per_m2": 0.4, "contact_angle_degrees": 110, "metal_surface_energy_J_per_m2": 1.24, "ceramic_surface_energy_mean_of_both_faces_J_per_m2": 1.07, "first_layer_above_highest_ceramic_atom_angstrom": 2.45, "first_layer_to_nearest_ceramic_atom": {"Ag–Ti": {"least_angstrom": 2.88, "mean_angstrom": 3.17}, "Ag–O": {"least_angstrom": 2.41, "mean_angstrom": 2.76}, "Ag–Pb": {"least_angstrom": 4.35, "mean_angstrom": 4.66}}, "in_the_top_angstrom_of_a_cell_of_the_bare_face": "2 O and 1 Ti", "area_angstrom2": 65.3, "film_principal_strains": [0.035, -0.0249], "angle_as_laid_between_film_shortest_in_plane_bond_and_face_shortest_repeat_degrees": 28.5, "k_mesh": [4, 3, 1], "electron_barrier_with_HSE06_edges_eV": 0.86, "ceramic_HSE06_gap_on_its_mesh_eV": 2.93, "barrier_range_over_the_middle_atoms_eV": 0.24, "barrier_definition": "The bulk's HSE06 conduction edge, lined up on the electrostatic potential at the slab's middle atoms, less the slab's r²SCAN+rVV10 Fermi level. The range is the span of those atoms' line-ups. That span is between single sites of a thin, relaxed slab, and isn't the mean's error. In 173 test designs the innermost atoms alone moved the mean by at most about 0.25 eV.", "bulk_HSE06_and_r2SCAN_edges_seconds_on_16_CPUs": 9, "crystals": ["PbTiO₃ is indexed in P4mm, with a = 3.874 Å, c = 4.215 Å, as DFT relaxed it. It started from the Crystallography Open Database's entry 2107521, which PET-MAD relaxed first."], "structure_relaxed_by_PET_MAD": {"cell_angstrom": [[0.0, 8.43, 0.0], [-7.749, -4.215, 0.0], [0.0, 0.0, 30.454]], "elements": ["Ti", "Ti", "Ti", "Ti", "O", "O", "O", "O", "O", "O", "O", "O", "Pb", "Pb", "Pb", "Pb", "O", "O", "O", "O", "Ti", "Ti", "Ti", "Ti", "O", "O", "O", "O", "O", "O", "O", "O", "Pb", "Pb", "Pb", "Pb", "O", "O", "O", "O", "Ti", "Ti", "Ti", "Ti", "O", "O", "O", "O", "O", "O", "O", "O", "Pb", "Pb", "Pb", "Pb", "O", "O", "O", "O", "Ag", "Ag", "Ag", "Ag", "Ag", "Ag", "Ag", "Ag", "Ag", "Ag", "Ag", "Ag", "Ag", "Ag", "Ag", "Ag", "Ag", "Ag", "Ag", "Ag", "Ag", "Ag", "Ag", "Ag", "Ag", "Ag", "Ag", "Ag", "Ag", "Ag", "Ag", "Ag", "Ag", "Ag", "Ag", "Ag"], "positions_angstrom": [[-1.93, 6.419, 15.086], [-1.947, 2.337, 15.053], [-5.784, 2.35, 15.054], [-5.803, -2.023, 15.088], [-1.89, 4.661, 15.129], [-1.944, 0.567, 15.09], [-5.802, 0.58, 15.1], [-5.846, 4.65, 15.14], [-3.872, -1.662, 15.312], [-3.866, 2.613, 15.306], [-0.027, 6.808, 15.196], [0.035, 2.587, 15.196], [-3.869, 0.048, 13.4], [-3.859, 4.274, 13.14], [-0.06, 0.056, 13.372], [0.079, 4.275, 13.392], [-1.974, 6.791, 13.255], [-1.967, 2.613, 13.221], [-5.777, 2.616, 13.222], [-5.773, -1.647, 13.259], [-1.94, 6.49, 11.246], [-1.913, 2.259, 11.239], [-5.827, 2.259, 11.239], [-5.805, -1.941, 11.247], [-1.959, 4.725, 11.284], [-1.937, 0.499, 11.287], [-5.807, 0.5, 11.287], [-5.788, 4.725, 11.281], [-3.873, -1.586, 11.277], [-3.872, 2.658, 11.28], [-0.001, 6.839, 11.292], [0.005, 2.621, 11.289], [-3.874, -0.023, 9.332], [-3.874, 4.192, 9.332], [0.0, 8.407, 9.332], [0.0, 4.192, 9.332], [-1.937, 6.824, 9.332], [-1.937, 2.609, 9.332], [-5.812, 2.609, 9.332], [-5.812, -1.606, 9.332], [-1.937, 6.447, 7.343], [-1.937, 2.232, 7.343], [-5.812, 2.232, 7.343], [-5.812, -1.983, 7.343], [-1.935, 4.669, 7.339], [-1.935, 0.454, 7.339], [-5.81, 0.454, 7.339], [-5.81, 4.669, 7.339], [-3.874, -1.585, 7.377], [-3.874, 2.63, 7.377], [-7.748, 2.63, 7.377], [-7.748, -1.585, 7.377], [-3.878, -0.216, 5.5], [-3.878, 3.999, 5.5], [-0.003, 8.214, 5.5], [-0.003, 3.999, 5.5], [-1.937, 6.834, 5.501], [-1.937, 2.619, 5.501], [-5.811, 2.619, 5.501], [-5.811, -1.596, 5.501], [-8.952, 2.741, 17.96], [-3.836, 5.565, 17.834], [-9.031, 8.364, 17.826], [-6.406, 4.152, 17.833], [-3.843, 11.158, 17.792], [-9.009, 5.536, 17.906], [-6.418, 9.743, 17.912], [-3.823, 8.335, 17.789], [-6.465, 6.958, 17.973], [-9.94, 4.144, 20.242], [-4.75, 6.957, 20.233], [-9.934, 1.329, 20.232], [-7.348, 5.533, 20.262], [-4.746, 4.142, 20.192], [-9.939, 6.959, 20.205], [-7.306, 2.743, 20.258], [-4.736, 9.76, 20.201], [-7.369, 8.366, 20.263], [-3.106, 9.762, 22.601], [-5.688, 8.358, 22.601], [-3.106, 6.953, 22.601], [-8.271, 6.953, 22.601], [-5.688, 5.548, 22.601], [-3.106, 4.143, 22.601], [-8.271, 4.143, 22.601], [-5.688, 2.738, 22.601], [-8.271, 1.333, 22.601], [-9.132, 2.738, 24.954], [-3.966, 5.548, 24.954], [-9.132, 8.358, 24.954], [-6.549, 4.143, 24.954], [-3.966, 11.168, 24.954], [-9.132, 5.548, 24.954], [-6.549, 9.763, 24.954], [-3.966, 8.358, 24.954], [-6.549, 6.953, 24.954]]}, "structure_relaxed_by_DFT": {"cell_angstrom": [[0.0, 8.43, 0.0], [-7.749, -4.215, 0.0], [0.0, 0.0, 30.454]], "elements": ["Ti", "Ti", "Ti", "Ti", "O", "O", "O", "O", "O", "O", "O", "O", "Pb", "Pb", "Pb", "Pb", "O", "O", "O", "O", "Ti", "Ti", "Ti", "Ti", "O", "O", "O", "O", "O", "O", "O", "O", "Pb", "Pb", "Pb", "Pb", "O", "O", "O", "O", "Ti", "Ti", "Ti", "Ti", "O", "O", "O", "O", "O", "O", "O", "O", "Pb", "Pb", "Pb", "Pb", "O", "O", "O", "O", "Ag", "Ag", "Ag", "Ag", "Ag", "Ag", "Ag", "Ag", "Ag", "Ag", "Ag", "Ag", "Ag", "Ag", "Ag", "Ag", "Ag", "Ag", "Ag", "Ag", "Ag", "Ag", "Ag", "Ag", "Ag", "Ag", "Ag", "Ag", "Ag", "Ag", "Ag", "Ag", "Ag", "Ag", "Ag", "Ag"], "positions_angstrom": [[-1.946, 6.419, 15.068], [-1.948, 2.312, 15.038], [-5.802, 2.311, 15.044], [-5.805, -2.007, 15.072], [-1.897, 4.66, 15.133], [-1.942, 0.548, 15.097], [-5.808, 0.548, 15.104], [-5.85, 4.663, 15.135], [-3.872, -1.685, 15.271], [-3.874, 2.608, 15.233], [-0.026, 6.79, 15.148], [0.022, 2.572, 15.14], [-3.874, 0.03, 13.316], [-3.879, 4.26, 13.196], [-0.051, 0.048, 13.371], [0.049, 4.261, 13.363], [-1.983, 6.802, 13.233], [-1.97, 2.624, 13.204], [-5.78, 2.622, 13.209], [-5.763, -1.625, 13.235], [-1.936, 6.483, 11.239], [-1.928, 2.262, 11.236], [-5.823, 2.262, 11.237], [-5.813, -1.947, 11.24], [-1.957, 4.719, 11.261], [-1.943, 0.498, 11.276], [-5.806, 0.498, 11.276], [-5.791, 4.719, 11.263], [-3.874, -1.583, 11.26], [-3.875, 2.634, 11.261], [-0.003, 6.83, 11.278], [0.003, 2.616, 11.28], [-3.874, -0.023, 9.332], [-3.874, 4.192, 9.332], [0.0, 8.407, 9.332], [0.0, 4.192, 9.332], [-1.937, 6.824, 9.332], [-1.937, 2.609, 9.332], [-5.812, 2.609, 9.332], [-5.812, -1.606, 9.332], [-1.937, 6.447, 7.343], [-1.937, 2.232, 7.343], [-5.812, 2.232, 7.343], [-5.812, -1.983, 7.343], [-1.935, 4.669, 7.339], [-1.935, 0.454, 7.339], [-5.81, 0.454, 7.339], [-5.81, 4.669, 7.339], [-3.874, -1.585, 7.377], [-3.874, 2.63, 7.377], [-7.748, 2.63, 7.377], [-7.748, -1.585, 7.377], [-3.878, -0.216, 5.5], [-3.878, 3.999, 5.5], [-0.003, 8.214, 5.5], [-0.003, 3.999, 5.5], [-1.937, 6.834, 5.501], [-1.937, 2.619, 5.501], [-5.811, 2.619, 5.501], [-5.811, -1.596, 5.501], [-8.926, 2.741, 17.808], [-3.818, 5.585, 17.694], [-9.021, 8.359, 17.654], [-6.371, 4.149, 17.667], [-3.823, 11.16, 17.638], [-8.982, 5.528, 17.766], [-6.401, 9.74, 17.779], [-3.813, 8.341, 17.662], [-6.445, 6.96, 17.831], [-9.942, 4.14, 20.055], [-4.748, 6.958, 20.055], [-9.936, 1.321, 20.036], [-7.346, 5.524, 20.071], [-4.742, 4.142, 20.012], [-9.942, 6.959, 20.011], [-7.312, 2.748, 20.069], [-4.731, 9.757, 20.029], [-7.38, 8.366, 20.07], [-3.117, 9.773, 22.371], [-5.7, 8.368, 22.371], [-3.117, 6.963, 22.371], [-8.282, 6.963, 22.371], [-5.7, 5.558, 22.371], [-3.117, 4.153, 22.371], [-8.282, 4.153, 22.371], [-5.7, 2.748, 22.371], [-8.282, 1.343, 22.371], [-9.143, 2.748, 24.724], [-3.978, 5.558, 24.724], [-9.143, 8.368, 24.724], [-6.56, 4.153, 24.724], [-3.978, 11.178, 24.724], [-9.143, 5.558, 24.724], [-6.56, 9.773, 24.724], [-3.978, 8.368, 24.724], [-6.56, 6.963, 24.724]]}, "run_times": ["search of a film's placings with PET-MAD (96 atoms): 56 s on 16 vCPUs (AMD EPYC).", "r²SCAN+rVV10 relaxation of a slab, 5 runs (36 to 96 atoms): 37 to 234 s each on 16 vCPUs (AMD EPYC, Intel Xeon).", "r²SCAN+rVV10 levels of a slab (96 atoms): 113 s on 16 vCPUs (AMD EPYC)."]}